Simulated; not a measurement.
{"material": "amorphous SiO₂/largely crystalline HfO₂ with an oxide layer of 75% Mg and 25% Ca", "family": "dipole layers between amorphous silica and largely crystalline hafnia", "design": {"dopant": "Mg", "codopant": "Ca", "share": 25}, "added_cations_1e14_per_cm2": {"Ca": 1.81, "Mg": 5.44}, "method": "Learned potentials made this structure. NEP89 quenched the two films, and PET-MAD relaxed them, and then, with every mass set to 25 u, melted the middle of the stack at 5000 K, held it at 3200 K for 4.5 ps, cooled it to 1400 K in 9 ps and then to 100 K, and relaxed it. r²SCAN at 500 eV (PAW, Γ point, dipole correction) then relaxed it for up to 12 steps, towards 0.12 eV/Å. Atoms tagged 0 stayed where the potentials put them, and those tagged 2 moved as one body. The undoped stacks' and crystalline oxides' values were calculated beforehand in the DFT code, with the same PAW files. A threshold shift is the vacuum step of a blank, which is the same stack with a layer of HfO₂, less this stack's.", "check_against_measurements": "This method missed its check: for six elements, differences between mean shifts were 0.32 V off, where 0.25 was allowed and predicting no change gives 0.44. That supports a large change's direction, and not its size. The other quantities are unchecked. No measured shift was compared for Ca.", "limits": "There is no silicon channel, gate metal or fixed charge, and the layer was put at the interface by hand. The potentials have no explicit long-range electrostatics. PET-MAD's energies favour large dipoles more than r²SCAN's do, so it probably exaggerates differences between layers. The slab's free faces can set its gap. The melt's height is fixed by an assumed volume for each oxide, which the added thickness mostly repeats.", "note": "This is one small glass. Its step scatters from glass to glass by 0.6 to 1.2 V, depending on the layer, so only the mean of many is a prediction. A state's shares are as the DFT code divides it among the atoms, and another division would give other shares.", "zero_of_the_shifts": "The blank only adds HfO₂ to HfO₂, which should shift nothing, yet its vacuum step lies 0.26 ± 0.05 V from that of the stack with no layer, for an unknown cause. So the zero of these shifts is unsure by about that much, and those from the blank were mostly more negative than the measured ones.", "threshold_shift_of_all_cells_V": {"mean": -0.391, "standard_error": 0.074, "cells": 128, "mean_from_the_stack_with_no_layer": -0.126}, "r2SCAN": {"vacuum_step_hafnia_less_silica_eV": -1.576, "slab_gap_eV": 4.34, "highest_filled_state_shares": {"O": 0.94, "Si": 0.04, "Hf": 0.0, "Ca": 0.0, "Mg": 0.02}, "lowest_empty_state_shares": {"O": 0.46, "Si": 0.02, "Hf": 0.48, "Ca": 0.02, "Mg": 0.02}, "threshold_shift_V": -0.265, "largest_force_left_eV_per_angstrom": 0.118, "dopants": {"Ca": {"effective_coordination_number": 5.21, "oxygen_bond_angstrom": 2.34, "share_of_its_oxygens_on_Si": 0.09, "share_of_its_oxygens_on_Hf": 0.91}, "Mg": {"effective_coordination_number": 4.33, "oxygen_bond_angstrom": 2.027, "share_of_its_oxygens_on_Si": 0.52, "share_of_its_oxygens_on_Hf": 0.74}}, "Si_O_Si_bridges": 39, "oxygens_on_one_Si": 18, "O_O_bonds": 0}, "structure_from_the_learned_potentials": {"cell_angstrom": [10.5, 10.5, 28.0], "elements": "O Si O Si O O Si Si O Si O Si O O O O Si O O O O Si Si O O O Si O O O O O Si O O O O Si O O O O Si O O Si Si Si O O O Si O O Si O O O O O O Si Si O O O O O Si Si Si Si O Hf O O Hf O O O Hf Hf O O O Hf O Hf O Hf O O Hf O O O O Hf O O O O O Hf Hf O O Hf Hf O O Hf Hf O Hf O O Hf O O O O O O O O Hf O Hf O Hf O O O O O O Hf O O O Hf Hf Hf O Ca Mg O Mg Mg O Mg O O Mg Mg O Ca O O", "tags": "0011100001111100010101111001100101010111011010111111001101100000000000111122222221121211112122221211111121212222222221211112222111221212111121111111111111111111", "positions_angstrom": [[10.264, 2.8, 5.329], [2.263, 7.018, 6.873], [6.832, 7.213, 12.087], [9.254, 6.421, 15.361], [3.391, 8.23, 10.684], [3.798, 2.827, 8.118], [10.419, 5.594, 7.369], [8.931, 3.667, 5.838], [3.517, 6.931, 5.87], [3.296, 5.402, 15.625], [4.595, 0.996, 10.008], [4.485, 2.603, 9.635], [6.113, 3.028, 9.79], [5.863, 9.15, 10.556], [2.628, 7.058, 8.454], [5.298, 7.05, 7.694], [6.586, 6.3, 8.286], [10.404, 6.944, 14.266], [7.691, 7.498, 8.351], [8.902, 6.763, 10.516], [1.378, 5.684, 6.69], [3.37, 8.842, 12.17], [6.245, 8.719, 12.062], [8.908, 2.694, 9.773], [10.493, 0.232, 10.984], [4.754, 1.205, 6.177], [3.985, 2.627, 6.514], [7.274, 0.703, 9.989], [1.1, 3.195, 15.349], [5.816, 10.239, 8.147], [1.142, 0.468, 5.959], [4.82, 8.646, 12.876], [9.658, 3.0, 8.399], [2.312, 5.243, 16.978], [2.437, 2.69, 5.965], [0.807, 4.193, 12.642], [10.167, 6.987, 8.145], [7.508, 6.118, 11.096], [3.519, 3.361, 10.606], [9.692, 10.052, 14.108], [7.506, 3.908, 5.051], [0.893, 8.297, 10.282], [5.847, 0.005, 9.703], [3.308, 9.922, 7.269], [7.718, 2.162, 11.961], [5.055, 7.336, 6.107], [0.22, 9.714, 9.78], [9.061, 7.625, 9.138], [6.508, 5.811, 9.835], [8.349, 7.734, 15.709], [9.239, 9.199, 9.325], [1.699, 3.658, 13.89], [1.452, 8.335, 6.365], [1.031, 9.946, 8.366], [2.19, 7.356, 10.0], [2.99, 10.424, 12.301], [5.306, 8.948, 5.883], [1.872, 6.026, 10.871], [7.848, 4.827, 11.958], [5.923, 6.235, 5.241], [10.247, 4.506, 8.551], [1.723, 9.815, 6.944], [6.281, 4.722, 5.813], [6.855, 5.044, 7.302], [4.933, 3.802, 5.885], [8.547, 2.899, 7.22], [9.44, 5.187, 6.148], [0.447, 2.175, 7.814], [0.943, 2.064, 6.244], [4.836, 10.209, 6.842], [2.949, 0.934, 13.583], [7.438, 2.263, 10.36], [1.084, 2.833, 18.64], [5.881, 1.285, 15.537], [0.723, 6.442, 22.885], [0.717, 8.883, 22.947], [9.472, 2.495, 22.524], [2.468, 6.491, 20.926], [4.218, 6.44, 22.884], [2.469, 1.243, 20.942], [2.468, 7.737, 22.516], [0.606, 4.149, 17.28], [7.324, 9.707, 12.735], [9.469, 9.216, 21.133], [8.525, 5.078, 14.805], [5.971, 2.495, 22.524], [4.071, 0.023, 19.37], [2.443, 1.354, 18.821], [9.505, 2.88, 16.805], [0.998, 9.336, 17.682], [5.966, 6.495, 20.926], [1.593, 8.677, 15.855], [0.722, 5.078, 21.408], [2.469, 3.961, 21.127], [7.72, 8.883, 22.949], [0.72, 3.64, 22.943], [7.516, 0.146, 18.901], [9.469, 7.739, 22.517], [4.167, 4.01, 15.818], [1.782, 0.685, 17.049], [4.864, 0.471, 17.026], [4.044, 6.767, 15.661], [2.455, 8.19, 18.265], [9.399, 6.522, 18.879], [4.219, 10.33, 21.425], [0.821, 0.062, 19.345], [9.472, 6.491, 20.93], [4.873, 4.049, 17.638], [7.721, 10.331, 21.427], [5.971, 3.966, 21.129], [7.721, 1.198, 22.901], [2.47, 2.493, 22.525], [0.719, 10.33, 21.425], [9.473, 3.961, 21.125], [7.723, 5.077, 21.406], [0.723, 1.196, 22.901], [4.218, 8.882, 22.945], [5.648, 1.077, 18.749], [4.221, 1.196, 22.9], [7.117, 10.279, 15.787], [4.375, 5.509, 19.06], [7.842, 5.285, 19.287], [6.351, 2.569, 17.367], [5.971, 9.22, 21.137], [7.723, 3.64, 22.939], [5.97, 1.247, 20.942], [5.969, 7.738, 22.516], [1.584, 0.428, 14.357], [8.224, 3.516, 13.416], [7.818, 7.826, 19.133], [4.219, 5.077, 21.408], [2.468, 9.216, 21.134], [9.843, 8.254, 17.954], [9.47, 1.242, 20.944], [9.763, 5.775, 16.846], [7.718, 6.443, 22.879], [9.638, 0.037, 16.85], [7.921, 9.142, 17.498], [0.639, 5.433, 19.114], [6.408, 5.266, 17.248], [4.219, 3.638, 22.941], [10.445, 1.294, 15.459], [0.807, 8.897, 14.179], [6.218, 6.633, 18.74], [2.668, 2.508, 13.295], [9.527, 1.497, 18.697], [7.725, 3.919, 16.427], [2.166, 8.03, 12.963], [9.022, 0.524, 12.314], [2.497, 6.365, 18.854], [9.566, 2.105, 13.86], [1.278, 6.182, 12.802], [6.017, 8.244, 17.561], [4.133, 2.588, 18.821], [1.873, 4.116, 10.904], [7.976, 9.195, 14.453], [2.43, 5.122, 14.233], [4.009, 8.754, 16.587], [6.947, 2.885, 14.789], [4.353, 0.807, 14.363]]}, "structure_after_r2SCAN": {"cell_angstrom": [10.5, 10.5, 28.0], "elements": "O Si O Si O O Si Si O Si O Si O O O O Si O O O O Si Si O O O Si O O O O O Si O O O O Si O O O O Si O O Si Si Si O O O Si O O Si O O O O O O Si Si O O O O O Si Si Si Si O Hf O O Hf O O O Hf Hf O O O Hf O Hf O Hf O O Hf O O O O Hf O O O O O Hf Hf O O Hf Hf O O Hf Hf O Hf O O Hf O O O O O O O O Hf O Hf O Hf O O O O O O Hf O O O Hf Hf Hf O Ca Mg O Mg Mg O Mg O O Mg Mg O Ca O O", "tags": "0011100001111100010101111001100101010111011010111111001101100000000000111122222221121211112122221211111121212222222221211112222111221212111121111111111111111111", "positions_angstrom": [[10.264, 2.8, 5.329], [2.263, 7.018, 6.873], [6.893, 7.183, 12.073], [9.428, 6.452, 15.291], [3.546, 8.213, 10.648], [3.798, 2.827, 8.118], [10.419, 5.594, 7.369], [8.931, 3.667, 5.838], [3.517, 6.931, 5.87], [3.487, 5.42, 15.535], [4.657, 1.012, 10.021], [4.521, 2.616, 9.631], [6.146, 3.05, 9.801], [5.995, 9.169, 10.535], [2.628, 7.058, 8.454], [5.298, 7.05, 7.694], [6.586, 6.3, 8.286], [10.562, 6.988, 14.194], [7.691, 7.498, 8.351], [8.935, 6.734, 10.496], [1.378, 5.684, 6.69], [3.546, 8.86, 12.125], [6.4, 8.721, 12.028], [8.937, 2.726, 9.791], [10.583, 0.262, 10.97], [4.754, 1.205, 6.177], [3.985, 2.627, 6.514], [7.329, 0.743, 9.931], [1.283, 3.206, 15.292], [5.816, 10.239, 8.147], [1.142, 0.468, 5.959], [4.985, 8.709, 12.859], [9.658, 3.0, 8.399], [2.515, 5.234, 16.894], [2.437, 2.69, 5.965], [0.916, 4.216, 12.621], [10.167, 6.987, 8.145], [7.546, 6.089, 11.074], [3.574, 3.386, 10.61], [9.867, 10.074, 14.081], [7.506, 3.908, 5.051], [1.02, 8.338, 10.334], [5.908, 0.029, 9.691], [3.308, 9.922, 7.269], [7.77, 2.136, 11.97], [5.055, 7.336, 6.107], [0.284, 9.709, 9.798], [9.066, 7.617, 9.136], [6.522, 5.803, 9.831], [8.52, 7.751, 15.671], [9.296, 9.169, 9.395], [1.852, 3.672, 13.828], [1.452, 8.335, 6.365], [1.031, 9.946, 8.366], [2.29, 7.376, 10.011], [3.153, 10.443, 12.216], [5.306, 8.948, 5.883], [1.979, 6.045, 10.868], [7.905, 4.784, 11.902], [5.923, 6.235, 5.241], [10.247, 4.506, 8.551], [1.723, 9.815, 6.944], [6.281, 4.722, 5.813], [6.855, 5.044, 7.302], [4.933, 3.802, 5.885], [8.547, 2.899, 7.22], [9.44, 5.187, 6.148], [0.447, 2.175, 7.814], [0.943, 2.064, 6.244], [4.836, 10.209, 6.842], [3.121, 0.96, 13.495], [7.47, 2.283, 10.372], [1.258, 2.876, 18.565], [6.045, 1.311, 15.466], [0.896, 6.501, 22.807], [0.891, 8.942, 22.869], [9.646, 2.554, 22.446], [2.642, 6.55, 20.848], [4.392, 6.5, 22.805], [2.643, 1.302, 20.864], [2.642, 7.796, 22.437], [0.782, 4.184, 17.203], [7.531, 9.667, 12.668], [9.642, 9.275, 21.055], [8.703, 5.112, 14.727], [6.145, 2.554, 22.446], [4.249, 0.074, 19.292], [2.619, 1.404, 18.744], [9.68, 2.93, 16.736], [1.173, 9.371, 17.624], [6.14, 6.554, 20.848], [1.715, 8.704, 15.79], [0.895, 5.137, 21.33], [2.643, 4.02, 21.049], [7.894, 8.943, 22.87], [0.894, 3.699, 22.865], [7.69, 0.19, 18.842], [9.643, 7.798, 22.439], [4.386, 4.043, 15.718], [1.97, 0.709, 16.977], [5.041, 0.505, 16.956], [4.205, 6.797, 15.586], [2.631, 8.229, 18.202], [9.57, 6.554, 18.8], [4.393, 10.389, 21.346], [0.999, 0.114, 19.272], [9.646, 6.55, 20.852], [5.047, 4.097, 17.554], [7.894, 10.39, 21.349], [6.145, 4.025, 21.051], [7.895, 1.257, 22.823], [2.644, 2.552, 22.447], [0.893, 10.389, 21.347], [9.647, 4.02, 21.047], [7.897, 5.137, 21.328], [0.897, 1.255, 22.823], [4.391, 8.941, 22.867], [5.818, 1.13, 18.672], [4.395, 1.255, 22.822], [7.294, 10.321, 15.715], [4.55, 5.551, 18.988], [8.015, 5.323, 19.213], [6.521, 2.613, 17.302], [6.144, 9.279, 21.059], [7.897, 3.699, 22.861], [6.144, 1.306, 20.864], [6.143, 7.797, 22.437], [1.775, 0.442, 14.29], [8.373, 3.524, 13.367], [7.988, 7.857, 19.054], [4.393, 5.136, 21.33], [2.642, 9.275, 21.056], [10.02, 8.303, 17.923], [9.644, 1.301, 20.866], [9.968, 5.825, 16.763], [7.892, 6.502, 22.801], [9.809, 0.091, 16.814], [8.099, 9.188, 17.447], [0.812, 5.47, 19.044], [6.58, 5.321, 17.17], [4.393, 3.698, 22.863], [10.626, 1.311, 15.397], [0.985, 8.931, 14.101], [6.379, 6.68, 18.66], [2.813, 2.53, 13.219], [9.701, 1.555, 18.631], [7.893, 3.951, 16.352], [2.378, 8.041, 12.95], [9.153, 0.552, 12.293], [2.666, 6.401, 18.775], [9.74, 2.129, 13.798], [1.437, 6.204, 12.783], [6.179, 8.297, 17.499], [4.303, 2.641, 18.74], [1.911, 4.135, 10.845], [8.156, 9.204, 14.406], [2.601, 5.131, 14.162], [4.173, 8.793, 16.521], [7.119, 2.912, 14.746], [4.534, 0.855, 14.265]]}, "run_times": ["melt and quench of 2 cells with the learned potential PET-MAD, 64 runs (160 atoms): 2,763 to 6,867 s each on 4 vCPUs (AMD EPYC).", "r²SCAN relaxation, 128 runs (160 atoms): 96 to 1,149 s each on 16 vCPUs (AMD EPYC, Intel Xeon).", "HSE06 single point, 4 runs (160 atoms): 396 to 776 s each on 16 vCPUs (AMD EPYC, Intel Xeon)."]}